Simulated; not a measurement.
{"formula": "Cd(BrO3)2·2H2O", "space_group": "P2_12_12_1", "property": "relaxed structure and formation energy", "method": {"name": "r²SCAN+rVV10", "program": "dft", "known_error": "On molecular and organic crystals with hydrogen in our tests, none with a Hubbard U, it put 14 formation energies 0.1 eV per atom below their measured enthalpies, and made volumes 5% too small, on average. Its competing phases and elements may have used any of our builds. Put on one zero, their energies agreed within 0.13 meV per atom in nine of ten, but about one magnetic run in fifty ended in another state."}, "notes": ["The hull is built from a list of measured and predicted phases of these elements, in the same method. Most of those were relaxed by a learned potential and then loosely by DFT, which in a few left the potential's cell as it was.", "The formation energy leaves out zero-point energy, which matters with so much hydrogen.", "A label such as H1 counts that element's sites, in the structure's order.", "The gap in r²SCAN+rVV10 is typically 20 to 30% too narrow, by our tests."], "caution": "Some of these results are doubtful; see the notes after them.", "structure": {"cell": {"a": 6.038, "b": 9.138, "c": 12.322}, "sites": [["Cd", "4a", 0.0626, 0.0785, 0.283], ["H", "4a", 0.1451, 0.4735, 0.6155], ["H", "4a", 0.1391, 0.9154, 0.0999], ["H", "4a", 0.2407, 0.9346, 0.5803], ["H", "4a", 0.3025, 0.5911, 0.5746], ["Br", "4a", 0.1737, 0.6499, 0.8848], ["Br", "4a", 0.2043, 0.2114, 0.8863], ["O", "4a", 0.0756, 0.7883, 0.3034], ["O", "4a", 0.1099, 0.7566, 0.7798], ["O", "4a", 0.0882, 0.2701, 0.4236], ["O", "4a", 0.19, 0.7646, 0.51], ["O", "4a", 0.1539, 0.0312, 0.8859], ["O", "4a", 0.2454, 0.5086, 0.3313], ["O", "4a", 0.2981, 0.4864, 0.5913], ["O", "4a", 0.2414, -0.0144, 0.1327]], "relaxed_in": "r²SCAN+rVV10", "before_relaxation": {"source": "a calculated one from the Materials Project", "space_group": "P2_12_12_1", "cell": {"a": 6.599, "b": 9.406, "c": 12.442}, "sites": [["Cd", "4a", 0.0278, 0.0482, 0.2886], ["H", "4a", 0.1267, 0.4334, 0.636], ["H", "4a", 0.1866, 0.9932, 0.0747], ["H", "4a", 0.1941, 0.8868, 0.6301], ["H", "4a", 0.2154, 0.5635, 0.571], ["Br", "4a", 0.1745, 0.6721, 0.8847], ["Br", "4a", 0.244, 0.2275, 0.8958], ["O", "4a", 0.0621, 0.7699, 0.3053], ["O", "4a", 0.0651, 0.7653, 0.7854], ["O", "4a", 0.111, 0.2343, 0.4113], ["O", "4a", 0.154, 0.7284, 0.5161], ["O", "4a", 0.2135, 0.0488, 0.9045], ["O", "4a", 0.2415, 0.4842, 0.3317], ["O", "4a", 0.2478, 0.4658, 0.5971], ["O", "4a", 0.2487, 0.0183, 0.1438]]}}, "values": {"formation_energy_eV_per_atom": -0.565, "energy_above_hull_meV_per_atom": 99, "cohesive_energy_eV_per_atom": 2.99, "band_gap_eV": 4.76, "gap_is_direct": false, "least_direct_gap_eV": 4.79, "density_g_per_cm3": 3.95, "volume_Å3_per_atom": 11.33, "magnetic_order": "none", "dimensions_of_bonding": 1, "is_polar": false, "nearest_neighbours_Å": {"H–O": 0.98, "Br–O": 1.66, "Cd–O": 2.3}, "neighbours": {"Cd": "8 O at 2.30 to 2.66 Å", "H1, H2, H3 and H4": "1 O at 0.98 Å, facing 1 O at 1.80 to 1.93 Å (O–H···O 150 to 167°)", "Br1 and Br2": "3 O at 1.66 to 1.68 Å [BrO₃ trigonal pyramid]", "O1": "1 Br at 1.68 Å and 2 Cd at 2.35 and 2.66 Å", "O2, O3, O5 and O6": "1 Br at 1.66 to 1.68 Å and 1 Cd at 2.35 to 2.49 Å (Br–O–Cd 99 to 133°)", "O4": "1 Br at 1.67 Å", "O7 and O8": "2 H at 0.98 Å (102 to 107° apart) and 1 Cd at 2.30 to 2.31 Å"}, "lowest_mixture_of_other_formulas": [{"formula": "O2", "space_group": "C2/m", "share_of_atoms": 0.4, "formation_energy_eV_per_atom": -0.068, "structure_is_from": "the Materials Project"}, {"formula": "H2O", "space_group": "R-3", "share_of_atoms": 0.4, "formation_energy_eV_per_atom": -1.067, "structure_is_from": "the Materials Project"}, {"formula": "CdBr2", "space_group": "P6_3mc", "share_of_atoms": 0.2, "formation_energy_eV_per_atom": -1.048, "structure_is_from": "the Materials Project"}], "energy_above_that_mixture_meV_per_atom": 99}, "notes_on_the_results": {"notes": ["DFT reaches this structure both by itself and after a learned potential has taken the relaxation's first steps. No distortion of lower symmetry was looked for, except any that an order of spins or orbitals brings, so the crystal may be unstable against one.", "The crystal's relaxation moved far from the starting structure.", "Through its 8 O, Cd shares edges with 2 Br, and corners with 2 Cd and 2 Br. Through its 3 O, each Br shares an edge with 1 Cd, and a corner with 1 Cd.", "The strongest bonds, judged by their lengths, form chains, and the shortest contact between those is H–O at 1.80 Å. Between atoms other than H it is Br–O at 2.75 Å.", "The formation energy is relative to hcp Cd, H₂ molecules, solid Br₂ and O₂ molecules.", "No moments survive from a start with parallel spins.", "The band gap is indirect, from Γ to a point near k = (0, 0.44, 0). The least direct gap lies at the zone-boundary point k = (0, 0.5, 0.5). Here k is in the reciprocal axes of the conventional cell."]}, "run_times": {"relaxation_and_ground_state": ["The learned potential PET-MAD, first guess at the structure, which DFT may not use (60 atoms): 25 s on 4 vCPUs (Intel Xeon).", "r²SCAN+rVV10 single point, 2 runs (60 atoms, 12 k-points, spin-polarised): 20 to 23 s each on 16 vCPUs (AMD EPYC).", "r²SCAN+rVV10 relaxation, 4 runs (60 atoms): from 16 s (12 k-points, 3 steps) to 45 s (12 k-points, 11 steps) on 16 vCPUs (AMD EPYC), summing to 2.4 min.", "r²SCAN+rVV10 single point with band energies, 3 runs (60 atoms, 16 k-points): from 21 s (bands at 7 k-points) to 71 s (bands at 55 k-points) on 16 vCPUs (AMD EPYC), summing to 1.9 min.", "Together these used 83 vCPU-minutes."]}}